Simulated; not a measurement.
{"formula": "AgAlS2", "space_group": "I-42d", "property": "Pockels effect", "method": {"name": "r²SCAN perturbation theory for χ⁽²⁾, the Raman tensors, the Born charges and the vibrations at Γ, in a clamped cell at 0 K and at low optical frequency", "program": "The DFT code, with our own scripts for combining those by Veithen, Gonze and Ghosez's formula", "known_error": "In our tests on ten bulk crystals with gaps over 1.5 eV in r²SCAN, a main entry was typically 16% from the measured one and 0.6 to 1.3 times it, but three or four times off against films of AlN and GaN, and other entries were rougher."}, "notes": ["r is in Voigt's notation, with x, y and z along a, b and c. Symmetry gives the entries that aren't listed, and all change sign in the inverted crystal.", "Each largest value is over all polarisations of the light and directions of the field. The field's sense, which isn't given, is the one that makes r positive, and its parts' signs follow that.", "A field E changes the refractive index n by −n³rE/2.", "The remaining notes are on the crystal's structure and ground state.", "r²SCAN puts Cu's and Ag's filled d levels too high, so such a compound's gap is typically 0.6 to 1.1 eV too narrow, and can close."], "values": {"largest_r_pm_per_V": 1.9, "largest_n3r_pm_per_V": 23.0, "largest_n3r_over_the_permittivity_along_the_field_pm_per_V": 3.02, "of_the_largest_r": {"light_polarised": "at θ = 54° from z and φ = 45° from x", "field": "at θ = 55° from z and φ = 45° from x", "electrons_part_pm_per_V": 0.58, "ions_part_pm_per_V": 1.32, "clamped_permittivity_along_the_field": 7.62, "vibrations_that_give_most": [{"frequency_cm-1": 115, "part_pm_per_V": 0.37, "kinetic_energy": "43% on Ag, 33% on S and 24% on Al"}, {"frequency_cm-1": 218, "part_pm_per_V": 0.36, "kinetic_energy": "75% on S and 18% on Al"}, {"frequency_cm-1": 225, "part_pm_per_V": 0.28, "kinetic_energy": "83% on S and 13% on Al"}]}, "r_pm_per_V": {"r41": -1.65, "r63": -1.63}, "electrons_parts_pm_per_V": {"r41": -0.52, "r63": -0.48}, "ions_parts_pm_per_V": {"r41": -1.14, "r63": -1.15}, "refractive_indices_for_light_polarised": {"across c": 2.32, "along c": 2.243}}, "measured": ["Measured: refractive index 2.3 (chalcopyrite)."], "structure": {"cell": {"a": 5.731, "c": 10.342}, "sites": [["Ag", "4a", 0, 0, 0], ["Al", "4b", 0, 0, 0.5], ["S", "8d", 0.2952, 0.25, 0.125]], "relaxed_in": "r²SCAN", "starting_structure": "a measured one from the Crystallography Open Database"}, "ground_state": {"method": "r²SCAN", "program": "dft", "energy_above_hull_meV_per_atom": 0, "magnetic_order": "none"}, "notes_on_the_results": {"notes": ["The electrons' response keeps r²SCAN's own gap, which is about 2.5 eV on its k-mesh, though a mesh can miss the band edges. The cell is clamped, as above its acoustic resonances, so the part that a piezoelectric strain adds is left out.", "The product n³r is largest for about the same light and field as r.", "The ratio of n³r to the clamped permittivity along the field is largest for about the same light and field as r."]}, "run_times": {"this_property": ["r²SCAN DFPT Raman tensors and χ⁽²⁾ with their ground state (8 atoms, 4×4×4 k-mesh, 6×6×6 k-mesh for the field's response in a reduced basis): 2.4 min on 16 vCPUs (AMD EPYC).", "r²SCAN DFPT Γ-point phonons, permittivity and Born charges with their ground state (8 atoms, 5×5×5 k-mesh, 6×6×6 k-mesh for the field's response in a reduced basis): 2.1 min on 16 vCPUs (AMD EPYC).", "Together these used 72 vCPU-minutes."]}}